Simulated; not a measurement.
{"formula": "WIr2", "space_group": "Cmcm", "property": "Bader charges", "method": {"name": "r²SCAN, with Bader's analysis of the density", "program": "our DFT code", "known_error": "In our tests on over 100 crystals, our DFT code's and VASP's mean charges of an element differed by 0.01 e in the median, and by about 0.3 e at most, in perchlorates, where our DFT code's match a calculation with all the electrons."}, "notes": ["Sites are numbered by element in the order of the structure's list, and are given only where an element's atoms differ by 0.05 e or more.", "A Bader charge is not an oxidation state: in a salt it's usually smaller, and in an alloy it also counts how the atoms share the space.", "Our own script averages the atoms' charges, and gives any maximum of the density on a bond between two like atoms of a non-metal or metalloid to those atoms.", "Electrons between the atoms, as in an electride, count as an atom's unless the density has a maximum there.", "The values leave out spin–orbit coupling."], "caution": "The crystal's structure or ground state is in some doubt; see the notes after the results.", "structure": {"cell": {"a": 2.771, "b": 14.372, "c": 4.402}, "sites": [["W", "4c", 0, 0.1116, 0.25], ["Ir", "4c", 0, 0.4439, 0.25], ["Ir", "4c", 0, 0.7757, 0.25]], "relaxed_in": "r²SCAN", "starting_structure": "a calculated one from the Alexandria database"}, "values": {"mean_charges_e": {"W": 1.13, "Ir": -0.56}, "charges_of_unlike_sites_e": {"Ir1": -0.7, "Ir2": -0.43}, "mean_basin_volumes_Å3": {"W": 12.4, "Ir": 15.7}}, "ground_state": {"method": "r²SCAN", "program": "our DFT code", "energy_above_hull_meV_per_atom": 23, "magnetic_order": "none"}, "notes_on_the_results": {"notes": ["The remaining notes are on the crystal's structure and ground state.", "The crystal lies 23 meV per atom above another structure of this formula, one from Alexandria in space group Pnma."]}, "run_times": {"this_property": ["Our DFT code, r²SCAN single point with Bader charges (6 atoms, 1,080 k-points): 41 s on 4 vCPUs (Intel Xeon)."]}}